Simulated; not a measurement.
{"formula": "Mo2MnSnN", "space_group": "P4/mmm", "property": "Bader charges", "method": {"name": "r²SCAN, with Bader's analysis of the density", "program": "our DFT code", "known_error": "In our tests on over 100 crystals, our DFT code's and VASP's mean charges of an element differed by 0.01 e in the median, and by about 0.3 e at most, in perchlorates, where our DFT code's match a calculation with all the electrons."}, "notes": ["A Bader charge is not an oxidation state: in a salt it's usually smaller, and in an alloy it also counts how the atoms share the space.", "Our own script averages the atoms' charges, and gives any maximum of the density on a bond between two like atoms of a non-metal or metalloid to those atoms.", "Electrons between the atoms, as in an electride, count as an atom's unless the density has a maximum there.", "The values leave out spin–orbit coupling.", "The remaining notes are on the crystal's structure and ground state.", "r²SCAN can give a metal moments that are too large, or that the real one lacks, and can choose the wrong order."], "values": {"mean_charges_e": {"Mo": 0.57, "Mn": 0.74, "Sn": -0.26, "N": -1.61}, "mean_basin_volumes_Å3": {"Mo": 15.3, "Mn": 11.0, "Sn": 19.7, "N": 8.9}}, "structure": {"cell": {"a": 4.208, "c": 3.961}, "sites": [["Mo", "2e", 0, 0.5, 0.5], ["Mn", "1a", 0, 0, 0], ["Sn", "1c", 0.5, 0.5, 0], ["N", "1b", 0, 0, 0.5]], "relaxed_in": "r²SCAN", "starting_structure": "a calculated one from the Alexandria database"}, "ground_state": {"method": "r²SCAN", "program": "our DFT code", "energy_above_hull_meV_per_atom": 128, "magnetic_order": "ferromagnetic"}, "run_times": {"this_property": ["Our DFT code, r²SCAN single point with Bader charges (5 atoms, 1,458 k-points, spin-polarised): 91 s on 4 vCPUs (Intel Xeon)."]}}